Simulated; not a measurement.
{"formula": "BaAg2In", "space_group": "P6_3/mmc", "property": "orbital make-up of the electronic states", "method": {"name": "r²SCAN, with Löwdin's projections of the states", "program": "our DFT code", "known_error": "In our tests on 61 crystals, our DFT code and VASP agreed within 0.05 eV on a centre and 1 point on a share nine times in ten, but another choice of orbitals often changes a share by 10 to 60% of itself, and typically moves a centre by 0.1 eV, or by 0.3 for an early metal's d and 0.7 for a metal's p."}, "notes": ["Our DFT code projects the states on free atoms' orbitals, made orthogonal by Löwdin's method, and our own script averages over energy, so counts and shares are approximate.", "A shell's centre is the mean energy of the middle 80% of its filled states, over all its element's atoms, and its marks are the means around their 10% and 90% points. Its count includes its share of the bonds, so a formally empty shell has one too.", "Energies are from the Fermi level, and states are counted down to −12 eV, or −17 for Ba 5p, In 5s and In 5p. A shell may have gaps between its marks, so its centre is a mean and needn't be a level. Weight in a distant band can pull a mark far out, and the centre too.", "Densities of states are of both spins, and are converged to about 5%, except beside narrow peaks and in dips. Those at the Fermi level are averaged over about 0.1 eV, so beside a steep edge they take in its tail.", "The rest of the states lies in shells that aren't named, such as most elements' outer s, or in no orbital, as between the atoms. Most metals' empty p shells aren't projected on, so their neighbours' counts and shares take in part of that weight.", "The empty d shell of Ba is projected on for the shares, and not for the counts.", "The d shell of Ba is wide enough to take in part of the neighbours' states, so its weight at the Fermi level can be too high.", "These states are calculated without spin–orbit coupling, which would split Ba 5p and In 5p."], "values": {"filled_shells": {"Ba 5p": {"electrons_per_atom": 6.0, "centre_eV": -14.22, "lower_mark_eV": -14.3, "upper_mark_eV": -14.1}, "Ag 4d": {"electrons_per_atom": 9.8, "centre_eV": -5.02, "lower_mark_eV": -5.7, "upper_mark_eV": -4.3}, "In 5s": {"electrons_per_atom": 1.5, "centre_eV": -5.7, "lower_mark_eV": -7.3, "upper_mark_eV": -1.7}, "In 5p": {"electrons_per_atom": 3.0, "centre_eV": -1.95, "lower_mark_eV": -5.5, "upper_mark_eV": -0.2}}, "states_at_the_fermi_level_per_eV_per_atom": 0.56, "mean_states_per_eV_per_atom_in_ranges_from_the_fermi_level": {"−1.5 to 0 eV": 0.45, "−0.3 to 0 eV": 0.61, "0 to 0.3 eV": 0.46, "0 to 1.5 eV": 0.49}, "shares_at_the_fermi_level_percent": {"In 5p": 51, "Ba 5d": 29, "Ag 4d": 6, "In 5s": 2, "the rest": 13}, "states_at_the_fermi_level_per_eV_per_atom_of_its_element": {"Ba 5d": 0.64, "Ag 4d": 0.067, "In 5s": 0.044, "In 5p": 1.14}}, "structure": {"cell": {"a": 4.844, "c": 11.379}, "sites": [["Ba", "2c", "1/3", "2/3", 0.25], ["Ag", "4f", "1/3", "2/3", 0.5441], ["In", "2a", 0, 0, 0]], "relaxed_in": "r²SCAN", "starting_structure": "a calculated one from the Alexandria database"}, "ground_state": {"method": "r²SCAN", "program": "our DFT code", "energy_above_hull_meV_per_atom": 48, "magnetic_order": "none"}, "notes_on_the_results": {"notes": ["Within 1.5 eV of the Fermi level the density of states, per eV and atom and averaged over about 0.1 eV, is highest (0.89) at +0.80 eV. It stays above half of that from +0.38 to +1.03 eV. Within 1.5 eV of the Fermi level it is lowest (0.27) at +1.30 eV."]}, "run_times": {"this_property": ["Our DFT code, r²SCAN single point with density of states, 2 runs (8 atoms, 243 k-points, 1,536-point k-mesh for the density of states): 50 to 61 s each on 4 vCPUs (Intel Xeon).", "Of these, the runs added for the analysis of the shells (methods run: r²SCAN) used 4.1 vCPU-minutes.", "Of these, the runs added for the analysis of the Fermi level (methods run: r²SCAN) used 3.3 vCPU-minutes.", "A calculation may also rest on runs that weren't added for it."]}}